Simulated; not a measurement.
{"formula": "Lu4Hf3O12", "space_group": "P-1", "property": "orbital make-up of the electronic states", "method": {"name": "r²SCAN, with Löwdin's projections of the states", "program": "our DFT code", "known_error": "In our tests on 61 crystals, our DFT code and VASP agreed within 0.05 eV on a centre and 1 point on a share nine times in ten, but another choice of orbitals often changes a share by 10 to 60% of itself, and typically moves a centre by 0.1 eV, or by 0.3 for an early metal's d and 0.7 for a metal's p."}, "notes": ["Our DFT code projects the states on free atoms' orbitals, made orthogonal by Löwdin's method, and our own script averages over energy, so counts and shares are approximate.", "A shell's centre is the mean energy of the middle 80% of its filled states, over all its element's atoms, and its marks are the means around their 10% and 90% points. Its count includes its share of the bonds, so a formally empty shell has one too.", "What a shell has below the lowest energy that is counted, as in the 2s bands of N, O and F, is left out, so its count can be short.", "Energies are from the valence-band top, and states are counted down to −12 eV. A shell may have gaps between its marks, so its centre is a mean and needn't be a level. Weight in a distant band can pull a mark far out, and the centre too.", "The shares of the highest filled and the lowest empty state are means over any states that are degenerate with them. Those within 0.3 eV can differ, since a flatter band nearby can outweigh that state.", "The rest of the states lies in shells that aren't named, such as most elements' outer s, or in no orbital, as between the atoms. At the lowest empty state it is so large that the named shells are a poor description. Most metals' empty p shells aren't projected on, so their neighbours' counts and shares take in part of that weight.", "The d shell of Lu is wide enough to take in part of the neighbours' states, so its weight in the filled states can be too high.", "r²SCAN puts Lu's filled 4f levels too high, so their centre is too shallow, and their share of the highest filled states can be too high.", "These states are calculated without spin–orbit coupling, which would split Hf 5d and Lu 4f.", "The remaining notes are on the crystal's structure and ground state.", "The gap in r²SCAN is typically 20 to 30% too narrow, by our tests.", "With spin–orbit coupling a gap in r²SCAN is usually too narrow, so it needn't be nearer the real one than the gap without."], "caution": "The crystal's structure or ground state is in some doubt; see the notes after the results.", "values": {"filled_shells": {"Lu 5d": {"electrons_per_atom": 1.2, "centre_eV": -2.79, "lower_mark_eV": -4.1, "upper_mark_eV": -1.0}, "Lu 4f": {"electrons_per_atom": 14.0, "centre_eV": -1.52, "lower_mark_eV": -2.0, "upper_mark_eV": -1.0}, "Hf 5d": {"electrons_per_atom": 1.7, "centre_eV": -3.22, "lower_mark_eV": -4.2, "upper_mark_eV": -1.4}, "O 2p": {"electrons_per_atom": 4.9, "centre_eV": -2.18, "lower_mark_eV": -3.9, "upper_mark_eV": -0.5}}, "shares_within_0.3_eV_of_the_valence_band_top_percent": {"O 2p": 77, "Lu 4f": 18, "Lu 5d": 2, "Hf 5d": 1, "the rest": 2}, "shares_within_0.3_eV_of_the_conduction_band_bottom_percent": {"Hf 5d": 58, "Lu 5d": 19, "O 2p": 10, "the rest": 13}, "shares_of_the_highest_filled_state_percent": {"O 2p": 76, "Lu 4f": 20, "Lu 5d": 2, "Hf 5d": 1, "the rest": 2}, "shares_of_the_lowest_empty_state_percent": {"Hf 5d": 38, "O 2p": 8, "Lu 5d": 8, "the rest": 45}}, "structure": {"cell": {"a": 6.264, "b": 6.342, "c": 12.571, "alpha": 99.37, "beta": 99.27, "gamma": 99.38}, "sites": [["Lu", "2i", 0.1112, 0.1346, 0.403], ["Lu", "2i", 0.1888, 0.3897, 0.6822], ["Lu", "2i", 0.2014, 0.3893, 0.1817], ["Lu", "2i", 0.3584, 0.6904, 0.9468], ["Hf", "2i", 0.1084, 0.143, 0.9059], ["Hf", "2i", 0.3536, 0.6744, 0.4468], ["Hf", "2i", 0.4931, 0.9942, 0.7478], ["O", "2i", 0.0701, 0.4158, 0.8419], ["O", "2i", 0.0694, 0.8314, 0.9626], ["O", "2i", 0.0886, 0.8195, 0.4623], ["O", "2i", 0.0898, 0.4306, 0.3424], ["O", "2i", 0.1787, 0.0564, 0.7146], ["O", "2i", 0.1824, 0.0387, 0.2037], ["O", "2i", 0.3141, 0.4085, 0.0309], ["O", "2i", 0.3267, 0.4248, 0.5357], ["O", "2i", 0.4216, 0.6944, 0.2908], ["O", "2i", 0.4246, 0.681, 0.7783], ["O", "2i", 0.4279, 0.0813, 0.9066], ["O", "2i", 0.4662, 0.1081, 0.4113]], "relaxed_in": "r²SCAN", "starting_structure": "a calculated one from the Materials Project"}, "ground_state": {"method": "r²SCAN", "program": "our DFT code", "energy_above_hull_meV_per_atom": 0, "magnetic_order": "none"}, "notes_on_the_results": {"notes": ["The remaining notes are on the crystal's structure and ground state.", "The ground state's band edges weren't searched for again with spin–orbit coupling, so its gap with that may be too wide."]}, "run_times": {"this_property": ["Our DFT code, r²SCAN single point with density of states (38 atoms, 48 k-points, 405-point k-mesh for the density of states): 4.4 min on 16 vCPUs (AMD EPYC)."]}}